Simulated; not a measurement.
{"formula": "AgTaS3", "space_group": "Cmcm", "property": "vacancy", "of": {"defect": "S vacancy", "charge": 0}, "method": {"name": "r²SCAN supercell, relaxed in a fixed cell", "program": "dft", "known_error": "In 25 pure metals the vacancy's energy was 0.3 eV from the measured one on average and up to 1.1 eV off; no alloy or metallic compound was checked, and of magnetic compounds only two oxides, whose O vacancies were 0.3 and 0.9 eV too high."}, "notes": ["An element's sites are numbered in the order in which the structure lists them.", "The values leave out spin–orbit coupling.", "The remaining notes are on the crystal's structure and ground state.", "A real form can lie above another if it is made at high pressure or temperature. DFT can also misrank two forms, as r²SCAN puts rutile above anatase, and hcp Co above bcc.", "r²SCAN puts Cu's and Ag's filled d levels too high, so such a compound's gap is typically 0.6 to 1.1 eV too narrow, and can close."], "caution": "The crystal's structure or ground state is in some doubt; see the notes after the results.", "structure": {"cell": {"a": 3.387, "b": 14.139, "c": 7.781}, "sites": [["Ag", "4a", 0, 0, 0], ["Ta", "4c", 0, 0.2627, 0.25], ["S", "4c", 0, 0.8962, 0.25], ["S", "8f", 0, 0.3266, 0.5707]], "relaxed_in": "r²SCAN", "starting_structure": "a measured one from the Crystallography Open Database"}, "values": {"formation_energy_with_its_atom_put_in_its_element_eV": null, "element_as": null, "change_of_net_moment_muB": null}, "ground_state": {"method": "r²SCAN", "program": "dft", "energy_above_hull_meV_per_atom": 11, "magnetic_order": "none"}, "notes_on_the_results": {"notes": ["Its energy isn't settled. It seems to shift the Fermi level of so small a supercell, which can make its energy far too high. In a supercell of 60 atoms that repeats every 10.2 Å, the calculation gave 1.63 eV for the vacancy on S2, against orthorhombic S₈ (space group Fddd). A lone vacancy's energy in this crystal may be very different, so nothing here counts as a value. A learned potential (PET-OMat) gave DFT its first guess.", "The remaining notes are on the crystal's structure and ground state.", "The crystal lies 11 meV per atom above another structure of this formula, one from our own calculations in space group P-1."]}, "run_times": {"this_property": ["The learned potential PET-OMat, relaxations of a supercell with a vacancy (59 atoms, 2 defect positions): 61 s on 16 vCPUs (AMD EPYC).", "r²SCAN relaxation in a fixed cell, 3 runs (3×3×3 k-mesh): from 74 s (60 atoms, 5 steps) to 2.2 min (59 atoms, 12 steps) on 16 vCPUs (Intel Xeon), summing to 4.8 min.", "r²SCAN single point, 7 runs: from 46 s (10 atoms, 864 k-points) to 5.0 min (59 atoms, 144 k-points) on 16 vCPUs (Intel Xeon), summing to 15 min.", "r²SCAN single point (10 atoms, 162 k-points): 15 s on 4 vCPUs (Intel Xeon).", "Together these used 5.7 vCPU-hours.", "Its runs, timed or not, include those on the perfect crystal, but not any shared ones behind its element's energy."]}}